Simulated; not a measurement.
{"formula": "CaAgP", "space_group": "P-62m", "property": "point defect", "of": {"defect": "S on P's site", "site": ["P", "2d", "1/3", "2/3", 0.5]}, "method": {"name": "r²SCAN supercell at one k-point, searched from several starting structures in PBEsol, corrected for its size, and set against HSE06's band edges", "program": "VASP 6.6.1, with our DFT code for the band edges and the permittivity, and pydefect 0.10.1 for the correction", "known_error": "Twenty donors' levels were 0.15 eV from measured ones on average, but the seven deeper than 0.1 eV were 0.4 off and the worst 1.4; formation energies were 0.5 eV off for Schottky and Frenkel pairs, nearly all in halides, and a like calculation of neutral oxygen vacancies was 0.8 eV off; those tests had no host whose gap r²SCAN closes."}, "notes": ["Charges from +1 to −1 were calculated, in a supercell of 54 atoms whose images lie 10.9 Å apart. There, at one mean-value k-point, away from Γ, VASP relaxed eleven defect structures with PBEsol, and then, with r²SCAN, the best at each charge that the defect held. A relaxation stops, often at its first step in the second functional, once it is predicted to gain under 4 meV more in the first or 8 meV in the second, and that gain is counted. One that runs out of steps may have up to 50 meV left. The size correction (after Kumagai and Oba) uses a static permittivity of 18 to 25 by axis, from our DFT code's perturbation theory with r²SCAN. That functional gives this crystal next to no gap, so the permittivity is a rough one, from a coarse k-mesh that avoids the points of high symmetry. Of two sites it is on the one that is lowest at a charge of +1, by 0.23 eV in PBEsol. Its other charges were started only there, and on another site its levels may differ."], "caution": "Some of these results are doubtful; see the notes after them.", "structure": {"cell": {"a": 7.031, "c": 4.184}, "sites": [["Ca", "3f", 0.4119, 0, 0], ["Ag", "3g", 0.7482, 0, 0.5], ["P", "1a", 0, 0, 0], ["P", "2d", "1/3", "2/3", 0.5]], "relaxed_in": "r²SCAN", "starting_structure": "a measured one from the Crystallography Open Database"}, "values": {"host_band_gap_eV": 0.15, "stable_charges": [1, 0], "transition_levels": [{"charges": "+1/0", "above_valence_band_eV": 0.15, "below_conduction_band_eV": 0.01, "kind": "shallow donor"}], "formation_energy_with_fermi_level_at_valence_band_top_eV": {"+1": 1.44, "0": 1.59}, "formation_energy_with_fermi_level_in_mid_gap_eV": 1.52, "growth_for_these_energies": {"favours_the_defect": "most", "chemical_potentials_from_elements_at_0_K_eV": {"S": -2.6, "P": -0.3}, "in_equilibrium_with": ["elemental Ag", "solid CaS from the Materials Project"]}}, "ground_state": {"method": "r²SCAN", "program": "our DFT code", "energy_above_hull_meV_per_atom": 0, "magnetic_order": "none"}, "notes_on_the_results": {"notes": ["Aligned by the mean electrostatic potential, HSE06's valence-band top lies 0.21 eV below r²SCAN's, and its conduction-band bottom 0.06 eV below r²SCAN's, whose gap is 0.01 eV with the supercell's settings. Since its bands meet or nearly do, r²SCAN's edges needn't be the same states as HSE06's, so whatever rests on them is rough. Unless it is said below, a deep level stays put while those edges move, so its depth changes by that edge's shift.", "The level (+1/0) is shallow: no deeper state of its electron was found by a search that began in PBEsol, and a hydrogen-like model with a calculated band mass of 0.18 free-electron masses binds it by under 0.01 eV.", "At a charge of +1, it has 3 Ag at 2.87 to 2.91 Å and 6 Ca at 2.96 to 3.00 Å, where P had 3 Ag at 2.68 Å and 6 Ca at 2.98 Å.", "At a charge of −1 the extra electrons spread widely from each of the search's usual starting structures that settled in PBEsol, whose conduction band lies too low. So four distorted starting structures were relaxed again at a k-point where that band lies 0.14 eV higher. None gave a settled structure with those electrons localised in the gap. A DX centre isn't ruled out.", "With so narrow a gap in r²SCAN the bands are far from parabolic, so the band mass is rough, and so is a shallow level's depth. Only the nearest neighbours are listed, so longer bonds may be left out.", "The remaining notes are on the crystal's structure and ground state.", "The ground state's bands, in r²SCAN, touch or overlap only slightly, and that functional can close a real gap."]}, "run_times": {"this_property": ["Our DFT code, r²SCAN single point (9 atoms, 96 k-points): 9 s on 4 vCPUs (AMD EPYC).", "Our DFT code, HSE06 single point with band energies, 3 runs (9 atoms, 112 k-points): from 54 s (bands at 1 k-point) to 71 s (bands at 3 k-points) on 16 vCPUs (AMD EPYC), summing to 3.1 min.", "Our DFT code, r²SCAN single point with band energies (9 atoms, 112 k-points, bands at 4 k-points): 10 s on 4 vCPUs (AMD EPYC).", "Our DFT code, r²SCAN DFPT permittivity and Born charges with their ground state (9 atoms, 54 k-points): 4.7 min on 4 vCPUs (AMD EPYC).", "Our DFT code, r²SCAN DFPT Γ-point phonons with their ground state (9 atoms, 54 k-points): 16 min on 4 vCPUs (AMD EPYC).", "pydefect, finite-size charge corrections, 10 runs: 2 to 3 s each on 4 vCPUs, summing to 23 s.", "Its runs, timed or not, include those on the perfect crystal, and any on an element, but not those behind its hull of competing phases."]}}